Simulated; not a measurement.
{"formula": "Bi3GaO6", "space_group": "P2_1/c", "property": "elastic stiffness", "method": {"name": "r²SCAN, from the stresses under strains of about 1% with the atoms relaxed, at 0 K", "program": "dft", "known_error": "In our tests of r²SCAN on semiconductors and insulators without moments, the bulk modulus was typically 6% from the measured one (167 crystals), and the shear modulus 4%, mostly too high (57)."}, "notes": ["The constants are the independent ones, in Voigt's notation, with x along a and y in the plane of a and b.", "The first three moduli are a polycrystal's, as Hill's means of Reuss's and Voigt's bounds, and they give the sound speeds and the Debye temperature. The hydrostatic bulk modulus is a single crystal's, in the limit of zero pressure. The minimum conductivity is Cahill's estimate of what vibrations alone would carry in the same solid fully disordered, at high temperature, and isn't the crystal's.", "An elastically stable crystal can still have unstable vibrations.", "The values leave out spin–orbit coupling.", "The remaining notes are on the crystal's structure and ground state.", "With spin–orbit coupling a gap in r²SCAN is usually too narrow, so it needn't be nearer the real one than the gap without."], "caution": "The crystal's structure or ground state is in some doubt; see the notes after the results.", "structure": {"cell": {"a": 5.528, "b": 6.167, "c": 9.735, "beta": 123.3}, "sites": [["Bi", "2a", 0, 0, 0], ["Bi", "4e", 0.224, 0.038, 0.7351], ["Ga", "2d", 0.5, 0, 0.5], ["O", "4e", 0.1436, 0.157, 0.4604], ["O", "4e", 0.2692, 0.7195, 0.4229], ["O", "4e", 0.4046, 0.0608, 0.2731]], "relaxed_in": "r²SCAN", "starting_structure": "a calculated one from the Alexandria database"}, "values": {"bulk_modulus_GPa": 140, "shear_modulus_GPa": 52.5, "young_modulus_GPa": 140, "poisson_ratio": 0.33, "elastically_stable": true, "elastic_constants_GPa": {"C11": 207, "C12": 107, "C13": 104, "C22": 218, "C23": 101, "C33": 210, "C44": 46.0, "C55": 66.7, "C66": 49.4, "C15": -9.0, "C25": -5.3, "C35": 23.4, "C46": -5.7}, "density_g_per_cm3": 9.49, "hydrostatic_bulk_modulus_GPa": 140, "bulk_modulus_bounds_GPa": [140, 140], "shear_modulus_bounds_GPa": [51.0, 54.0], "universal_anisotropy_index": 0.29, "bulk_over_shear_modulus": 2.66, "young_moduli_along_x_y_z_GPa": [132, 148, 132], "linear_compressibilities_along_x_y_z_per_TPa": [2.38, 2.22, 2.56], "longitudinal_sound_speed_km_per_s": 4.7, "transverse_sound_speed_km_per_s": 2.35, "mean_sound_speed_km_per_s": 2.64, "debye_temperature_K": 327, "minimum_lattice_thermal_conductivity_W_per_m_K": 0.91}, "ground_state": {"method": "r²SCAN", "program": "dft", "energy_above_hull_meV_per_atom": 116, "magnetic_order": "none"}, "notes_on_the_results": {"notes": ["The remaining notes are on the crystal's structure and ground state.", "Another structure of this formula, one from Alexandria in space group Cmc2_1, lies 58 meV per atom below the crystal.", "Without spin–orbit coupling, a wide gap in r²SCAN of an oxide of Bi is typically within about 10% of the measured edge of absorption."]}, "run_times": {"this_property": ["r²SCAN relaxation in a fixed cell for the elastic constants, 9 runs (20 atoms, 72 k-points): from 13 s (3 steps) to 33 s (6 steps) on 16 vCPUs, summing to 3.5 min."]}}